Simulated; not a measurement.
{"formula": "Rb2CoF4", "space_group": "I4/mmm", "property": "relaxed structure and formation energy", "method": {"name": "r²SCAN+U (U = 2.3 eV on Co)", "program": "dft", "known_error": "On oxides and halides with a U in our tests, it missed measured formation enthalpies by 0.03 eV per atom and volumes by 1% on average. Its competing phases and elements may have used any of our builds. Put on one zero, their energies agreed within 0.13 meV per atom in nine of ten, but about one magnetic run in fifty ended in another state."}, "notes": ["A learned potential took the relaxation's first steps, and DFT finished it. No distortion of lower symmetry was looked for, except any that an order of spins or orbitals brings, so the crystal may be unstable against one.", "The hull is built from a list of measured and predicted phases of these elements, in the same method. Most of those were relaxed by a learned potential and then loosely by DFT, which in a few left the potential's cell as it was.", "The energies of the metals with a U, and of O₂, F₂ and Cl₂, each have a shift that is fitted to measured formation enthalpies.", "In our tests on fluorides of Cr and Co, the method favoured the metal's higher valence by about 0.2 eV per metal atom, which bears on the energy above the hull.", "A label such as F1 counts that element's sites, in the structure's order.", "The formation energy is relative to bcc Rb, Co's fitted energy and F₂'s fitted energy.", "Our list of phases has no other structure of this formula, so none was compared.", "Its gap is called direct or indirect in the zone of the magnetic cell, which is twice as large as the crystal's primitive cell and folds its bands.", "In our tests on five chlorides and bromides, the gap in r²SCAN with a U was up to 1.5 eV too narrow. We have tested no fluoride, whose gap may be several eV too narrow.", "r²SCAN+U can choose the wrong magnetic order, or give one to a crystal that really has none."], "caution": "Some of these results are doubtful; see the notes after them.", "values": {"formation_energy_eV_per_atom": -2.758, "energy_above_hull_meV_per_atom": 0, "band_gap_eV": 3.9, "gap_is_direct": true, "least_direct_gap_eV": 3.9, "density_g_per_cm3": 4.33, "volume_Å3_per_atom": 16.77, "magnetic_order": "antiferromagnetic", "kind_of_order_is_decided_in_this_method": true, "net_moment_μB_per_formula_unit": 0.0, "dimensions_of_bonding": 3, "is_polar": false, "nearest_neighbours_Å": {"Co–F": 2.03, "Rb–F": 2.83}, "neighbours": {"Rb": "9 F (1 at 2.83, 4 at 2.88 and 4 at 2.93 Å)", "Co": "6 F (2 at 2.03 and 4 at 2.07 Å) [CoF₆ octahedron]", "F1": "2 Co at 2.07 Å (180° apart) and 4 Rb at 2.88 Å", "F2": "1 Co at 2.03 Å and 5 Rb (1 at 2.83 and 4 at 2.93 Å)"}, "shortest_distances_of_other_pairs_Å": {"Rb–Co": 3.55}, "lowest_mixture_of_other_formulas": [{"formula": "Rb3Co2F7", "space_group": "I4/mmm", "share_of_atoms": 0.857, "formation_energy_eV_per_atom": -2.726, "structure_is_by_analogy": true}, {"formula": "RbF", "space_group": "Fm-3m", "share_of_atoms": 0.143, "formation_energy_eV_per_atom": -2.881, "structure_is_from": "the Materials Project"}], "energy_above_that_mixture_meV_per_atom": -10}, "structure": {"cell": {"a": 4.137, "c": 13.717}, "sites": [["Rb", "4e", 0, 0, 0.3539], ["Co", "2a", 0, 0, 0], ["F", "4c", 0, 0.5, 0], ["F", "4e", 0, 0, 0.148]], "relaxed_in": "r²SCAN+U (U = 2.3 eV on Co)", "before_relaxation": {"source": "a calculated one from the Materials Project", "space_group": "I4/mmm", "cell": {"a": 4.204, "c": 13.878}, "sites": [["Rb", "4e", 0, 0, 0.3548], ["Co", "2a", 0, 0, 0], ["F", "4c", 0, 0.5, 0], ["F", "4e", 0, 0, 0.1467]]}}, "measured": ["The measured magnetic order is antiferromagnetic, from the magnetic properties, at low temperature (Breed et al., Physica, 1969).", "The measured Néel temperature is 101 K, from the magnetic properties (Breed et al., Physica, 1969).", "A real order can be non-collinear, or repeat over a longer distance than any of the few arrangements that are calculated."], "notes_on_the_results": {"notes": ["Through its 6 F, Co shares corners with 4 Co (Co–F–Co 180°). That count leaves out Rb.", "Occupations of the d shells' natural orbitals, out of 1 for each spin, with U = 2.3 eV on Co: Co, majority 1.00 × 4, 0.99 and minority 1.00 × 2, 0.10, 0.08, 0.03.", "The electrons with a U may settle in several states, and this is the lowest that a search found in this cell. The orbitals with a U have less symmetry than the starting structure, and the atoms were free to follow."]}, "run_times": {"relaxation_and_ground_state": ["r²SCAN+U single point, 3 runs (7 atoms, 72 k-points, spin-polarised): 11 to 13 s each on 4 vCPUs (AMD EPYC), summing to 36 s.", "r²SCAN+U search for the lowest filling of the orbitals, 3 runs (spin-polarised, light settings): from 8 s (14 atoms, 18 k-points) to 75 s (7 atoms, 30 k-points) on 4 vCPUs (AMD EPYC), summing to 2.1 min.", "r²SCAN+U single point, 13 runs: from 6 s (7 atoms, 72 k-points, light settings) to 23 s (7 atoms, 72 k-points, spin-polarised) on 4 vCPUs (AMD EPYC), summing to 2.9 min.", "r²SCAN+U relaxation, 3 runs (7 atoms, 72 k-points, spin-polarised): from 17 s (4 steps) to 36 s (5 steps) on 4 vCPUs (AMD EPYC), summing to 79 s.", "r²SCAN+U relaxation, 2 runs (spin-polarised): 13 s (7 atoms, 405 k-points, 2 steps) and 23 s (14 atoms, 160 k-points, 4 steps) on 16 vCPUs (AMD EPYC).", "r²SCAN+U single point with band energies, 2 runs (14 atoms, 160 k-points, spin-polarised): 20 s (bands at 36 k-points) and 25 s (bands at 106 k-points) on 16 vCPUs.", "Together these used 49 vCPU-minutes."]}}